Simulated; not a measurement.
{"formula": "SrAs", "space_group": "P-62m", "property": "point defect", "of": {"defect": "Ge on As's site", "site": ["As", "4h", "1/3", "2/3", 0.2076]}, "method": {"name": "HSE06 supercell at one k-point, with the atoms held where r²SCAN+rVV10 left them after a search in PBEsol, and corrected for its size", "program": "VASP 6.6.1, with our DFT code for the band gap and the permittivities, and pydefect 0.10.1 for the correction", "known_error": "Only two deep acceptors' levels were checked, which were 0.06 and 0.13 eV deeper than measured."}, "notes": ["Charges from +3 to −1 were calculated, in a supercell of 48 atoms whose images lie 10.3 Å apart. There, at one mean-value k-point, away from Γ, VASP relaxed 15 defect structures with PBEsol, and then, with r²SCAN+rVV10, the best at each charge that the defect held. A relaxation stops, often at its first step in the second functional, once it is predicted to gain under 4 meV more in the first or 8 meV in the second, and that gain is counted. One that runs out of steps may have up to 50 meV left. The size correction (after Kumagai and Oba) uses a static permittivity of 9.4 to 15.6 by axis. Of two sites it is on the one that is lowest at a charge of −1, by 0.00 eV in PBEsol. Its other charges were started only there, and on another site its levels may differ.", "Each charge's spin was chosen at a k-point that splits degenerate levels, and in PBEsol unless another came close there, so a higher one may be the true one. Only the nearest neighbours are listed, so longer bonds may be left out."], "caution": "Some of these results are doubtful; see the notes after them.", "structure": {"cell": {"a": 8.268, "c": 6.188}, "sites": [["Sr", "3f", 0.3116, 0, 0], ["Sr", "3g", 0.646, 0, 0.5], ["As", "2e", 0, 0, 0.298], ["As", "4h", "1/3", "2/3", 0.2076]], "relaxed_in": "r²SCAN+rVV10", "starting_structure": "a calculated one from the Materials Project"}, "values": {"host_band_gap_eV": 0.65, "stable_charges": null, "transition_levels": [{"charges": "+1/-1", "above_valence_band_eV": null, "below_conduction_band_eV": null}]}, "ground_state": {"method": "r²SCAN+rVV10", "program": "our DFT code", "energy_above_hull_meV_per_atom": 0, "magnetic_order": "none"}, "notes_on_the_results": {"notes": ["VASP then ran HSE06 on two of the defect's structures and on the perfect cell, with the atoms held. Those are the states that were stable in r²SCAN or might become so, and the hybrid hasn't tested any other charge. The valence-band top is the perfect cell's highest level, moved by r²SCAN's step from its k-point to the true top, and the gap of 0.7 eV is HSE06's by our DFT code.", "As the Fermi level rises through the gap, the defect's charge seems to go from +1 to −1. (+1/−1) isn't settled: at a charge of 0, a further electron may well be held like the one before it, but this method can't show by how much. Whatever that state's energy, the charges +1 and −1 cross 0.48 eV above the valence-band top and 0.18 eV below the conduction-band bottom, so the donor level is at least that deep. The charge of −1 may not be stable at all, since the state at a charge of 0 may lie lower.", "Counting from the valence-band top, the study from r²SCAN+rVV10's energies, in the same gap, has (+1/−1) unsettled at 0.46 eV.", "At a charge of −1, it has 1 As at 2.57 Å and 3 Sr at 3.12 Å, where As had 1 As at 2.57 Å and 3 Sr at 3.13 Å. At a charge of +1, with two unpaired electrons and 50% of the atoms' spin on one Ge, it has 1 As at 2.40 Å and 3 Sr at 3.22 Å, where As had 1 As at 2.57 Å and 3 Sr at 3.13 Å.", "Not every starting structure settled in the search for a distortion that traps a hole at a charge of −1, so a lower state at a charge of 0 may have been missed.", "The remaining notes are on the crystal's structure and ground state.", "In r²SCAN+rVV10, a gap as narrow as this crystal's is often half the real one, or less."]}, "run_times": {"this_property": ["Our DFT code, r²SCAN single point, 2 runs (12 atoms): 14 s (36 k-points) and 22 s (150 k-points) on 4 vCPUs (AMD EPYC).", "Our DFT code, r²SCAN single point with band energies (12 atoms, 80 k-points, bands at 64 k-points): 15 s on 16 vCPUs (AMD EPYC).", "Our DFT code, r²SCAN single point with band energies, 3 runs (12 atoms, 80 k-points): from 16 s (bands at 6 k-points) to 21 s (bands at 12 k-points) on 4 vCPUs (AMD EPYC), summing to 54 s.", "Our DFT code, HSE06 single point with band energies (12 atoms, 80 k-points, bands at 1 k-point): 72 s on 16 vCPUs (AMD EPYC).", "Our DFT code, r²SCAN DFPT Γ-point phonons, permittivity and Born charges with their ground state (12 atoms, 80 k-points, 252-point k-mesh for the density and further k-points of its own for the field's response): 2.8 min on 16 vCPUs (AMD EPYC).", "pydefect, finite-size charge corrections, 19 runs: 2 to 3 s each on 4 vCPUs, summing to 42 s.", "Its runs, timed or not, include those on the perfect crystal, and the semilocal search for the defect's structures."]}}